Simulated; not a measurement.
{"material": "amorphous As₄₀Te₃₃Se₂₇", "nominal_atomic_percent": {"As": 40.0, "Se": 27.0, "Te": 33.0}, "how_its_cells_were_made": "A learned potential (a NEP) cooled 6 melts of about 100 atoms (starting temperature 1200 K) at 0.7 K/ps, under 0.3 GPa, and another, PET-MAD, annealed them. VASP, in r²SCAN+rVV10 without spin, then relaxed each glass's atoms and volume at 0 K. The melts were cooled under a load, which was chosen to bring six trial glasses near their measured densities. So fast a quench leaves more disorder than a real glass has, and the composition may really crystallise or unmix.", "cell": "Number 4 of 6. One cell's values scatter about the glass's.", "atoms_in_the_cell": {"As": 40, "Se": 27, "Te": 33}, "structure": {"method": "A learned potential's quench, last relaxed in r²SCAN+rVV10 by our DFT code.", "cubic_cell_side_angstrom": 14.614, "positions_angstrom": {"As": [[12.77, 10.17, 3.53], [1.1, 10.56, 1.45], [10.95, 9.1, 0.32], [4.93, 10.31, 11.43], [10.28, 5.1, 3.99], [5.89, 2.24, 4.92], [4.65, 5.5, 5.13], [2.29, 6.46, 12.75], [3.12, 2.01, 11.19], [1.51, 5.52, 3.31], [13.75, 5.88, 5.22], [7.56, 3.47, 12.3], [1.56, 9.29, 5.49], [13.61, 11.69, 6.54], [11.39, 6.0, 11.88], [7.89, 2.16, 1.94], [5.75, 10.71, 1.22], [0.2, 1.93, 3.67], [5.65, 9.33, 9.23], [8.53, 8.64, 11.89], [9.97, 13.65, 7.27], [3.41, 8.29, 8.83], [8.48, 0.65, 10.28], [6.08, 10.7, 5.87], [13.94, 14.02, 5.61], [2.41, 2.49, 13.56], [4.05, 14.34, 11.57], [9.13, 6.43, 12.9], [3.31, 5.21, 1.54], [12.18, 6.53, 3.33], [13.25, 9.09, 13.87], [5.72, 13.71, 3.54], [7.0, 13.35, 9.56], [1.51, 14.04, 8.74], [0.86, 3.08, 8.08], [12.07, 4.75, 6.64], [11.8, 14.16, 8.86], [9.76, 3.52, 0.95], [8.97, 14.59, 1.56], [3.54, 13.95, 14.03]], "Se": [[0.49, 3.68, 2.03], [6.64, 2.19, 10.45], [3.2, 11.66, 13.96], [3.59, 8.27, 6.42], [5.68, 4.12, 3.42], [7.02, 12.9, 5.48], [1.6, 6.59, 0.44], [1.26, 11.01, 7.18], [5.04, 11.3, 8.02], [13.39, 4.22, 8.65], [2.42, 4.48, 5.26], [8.96, 12.1, 8.85], [9.58, 10.29, 13.32], [13.62, 0.46, 2.14], [6.85, 13.46, 1.38], [14.22, 8.74, 2.29], [1.35, 0.42, 14.07], [8.06, 5.42, 10.99], [4.45, 11.73, 3.01], [11.1, 8.51, 4.09], [11.36, 3.29, 2.72], [13.1, 12.16, 8.87], [13.04, 0.89, 7.3], [1.82, 8.85, 12.28], [5.09, 6.85, 2.03], [4.08, 6.05, 9.4], [8.86, 1.07, 7.89]], "Te": [[3.67, 0.56, 7.79], [3.76, 8.94, 1.29], [8.32, 5.48, 7.41], [14.09, 8.05, 6.58], [9.32, 11.43, 3.35], [8.28, 9.5, 6.72], [0.23, 8.92, 10.33], [8.93, 5.85, 1.85], [4.87, 2.03, 14.58], [7.71, 9.37, 2.52], [12.83, 5.84, 14.07], [10.85, 6.63, 7.94], [6.92, 12.03, 11.83], [9.0, 0.09, 13.55], [6.11, 8.48, 12.95], [2.85, 13.84, 5.4], [12.29, 9.38, 11.48], [2.25, 12.61, 10.79], [1.54, 5.44, 9.08], [11.93, 14.22, 3.9], [0.84, 12.04, 3.54], [7.75, 7.2, 5.25], [0.12, 5.29, 11.91], [11.7, 14.42, 13.13], [8.5, 2.02, 4.47], [5.39, 4.49, 13.4], [2.69, 1.1, 3.42], [14.11, 11.64, 14.25], [12.52, 2.39, 13.74], [11.45, 11.46, 1.44], [0.7, 1.51, 10.27], [11.05, 3.34, 11.59], [5.55, 3.86, 7.04]]}}, "density": {"method": "The volume that VASP's r²SCAN+rVV10 gave after the learned potential's quench.", "known_error": "It was about 4% under the measured density in 32 chalcogenide glasses and films.", "g_per_cm3": 4.97}, "thermal_conductivity": {"method": "Calculated by the harmonic theory of Allen and Feldman, in r²SCAN+rVV10 without spin, by our plane-wave PAW DFT code. That relaxed the cell's atoms again at its volume, to 0.003 eV/Å, and found its force constants by perturbation theory, at 300 eV and Γ. They were interpolated to 4×4×4 wavevectors, with the long-ranged forces of the Born charges. A mode's diffusivity sums its couplings to the others by the heat flux, and we gave that sum's delta function a Gaussian's standard deviation of 0.33 meV, which is four spacings of the lower half of the modes. The modes have Bose–Einstein statistics, and the structure is frozen at every temperature. Anharmonicity, the long free paths of sound waves, any electrons' heat and a film's interfaces are left out.", "known_error": "It usually reads low, and it failed its check on changes. For about 35 chalcogenide glasses and films at room temperature, it gave a median of about 0.75 of the measured value, and 0.6 to 1.15 for eight in ten. Most bulk selenides read about 0.7, as did Ge₂Sb₂Te₅, the best-measured film, while one laboratory's films and two Te-rich glasses mostly read high. It followed the changes among bulk Ge–Ga–Se glasses, but among like tellurides it did worse than assuming none. Other temperatures are unchecked, and many such glasses soften or crystallise below 600 K.", "at_300_k_w_per_m_k": 0.132, "along_x_y_and_z_at_300_k_w_per_m_k": [0.137, 0.149, 0.112], "by_temperature_w_per_m_k": {"100 K": 0.124, "150 K": 0.129, "200 K": 0.131, "250 K": 0.132, "300 K": 0.132, "400 K": 0.133, "500 K": 0.133, "600 K": 0.134}}, "dielectric_response": {"method": "Perturbation theory in r²SCAN+rVV10 by our DFT code, on one shifted k-point, with the ions' part from the harmonic modes at Γ. One soft mode can dominate that part in a cell.", "known_error": "These weren't checked against measurements, and defect levels in a quenched cell's gap can inflate them. In 99 chalcogenide cells the electronic constant was a median 6% above that of a method in VASP, and the static one 9%. In this cell, the program warned that the k-points may be too few for this response.", "electronic_dielectric_constant": 12.0, "static_dielectric_constant": 17.7, "mean_born_charges_e": {"As": 1.27, "Se": -1.38, "Te": -0.41}}, "run_times": ["r²SCAN+rVV10 relaxation, perturbation theory with a field and Allen–Feldman sums in our DFT code (100 atoms): 1,424 s on 16 vCPUs (Intel Xeon)."]}